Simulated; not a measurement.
{"formula": "MnAs", "space_group": "P6_3/mmc", "property": "relaxed structure and ground state", "method": {"name": "rev-vdW-DF2", "program": "VASP 6.6.1", "in_general": "The crystal is relaxed with density functional theory in VASP, a plane-wave PAW code, using rev-vdW-DF2, a nonlocal van der Waals functional, with spin. DFT starts from a learned potential's guess (PET-MAD or PET-OMat) where that lies near the starting structure, and from the starting structure too where the guess goes far. A few collinear magnetic orders are tried wherever a moment survives, and the relaxation keeps the starting symmetry unless such an order lowers it. All this is at 0 K, for perfectly ordered crystals, without zero-point energy, spin–orbit coupling or a Hubbard U. VASP gives the energies, forces and stresses, and our own optimiser moves the atoms and the cell, with the stress corrected for the finite cutoff.", "caveats": ["This functional's exchange is a GGA's, which makes a magnetic insulator's gap far too narrow, or closes it. In our test rev-vdW-DF2 gave NiCl₂ 1.0 eV, where HSE06 gave 4.2.", "It is sometimes given in P6₃mc, a subgroup of this structure's P6₃/mmc."]}, "notes": ["This functional's exchange is a GGA's, which makes a magnetic insulator's gap far too narrow, or closes it. In our test rev-vdW-DF2 gave NiCl₂ 1.0 eV, where HSE06 gave 4.2."], "caution": "Some of these results are doubtful; see the notes after them.", "structure": {"cell": {"a": 3.616, "c": 5.472}, "sites": [["Mn", "2a", 0, 0, 0], ["As", "2c", "1/3", "2/3", 0.25]], "relaxed_in": "rev-vdW-DF2", "starting_structure": "a measured one from the Crystallography Open Database", "before_relaxation": {"space_group": "P6_3/mmc", "cell": {"a": 3.71, "c": 5.691}, "sites": [["Mn", "2a", 0, 0, 0], ["As", "2c", "1/3", "2/3", 0.25]]}}, "values": {"volume_Å3_per_atom": 15.49, "density_g_per_cm3": 6.96, "formation_energy_eV_per_atom": -0.228, "band_gap_eV": 0.0, "magnetic_order": "ferromagnetic", "net_spin_moment_μB_per_formula_unit": 2.72, "largest_atomic_spin_moment_μB": 2.71}, "measured": ["Measured at an unlisted temperature: a = 3.710 Å and c = 5.691 Å (Wyckoff, Crystal Structures, volume 1, 1963; COD 9008898). That cell is probably in the old kX units, and so may be 0.2% too short. The relaxed volume is 8.7% smaller."], "notes_on_the_results": {"notes": ["Relaxed MnAs: space group P6_3/mmc, 4 atoms in the primitive cell, 15.49 Å³ per atom, 6.96 g/cm³", "Neighbours: Mn has 6 As at 2.50 Å and 2 Mn at 2.74 Å [MnAs₆ octahedron]. As has 6 Mn at 2.50 Å.", "Formation energy: −0.228 eV per atom, from antiferromagnetic γ-Mn (space group I4/mmm, not its usual form) and grey As (space group R-3m).", "Magnetism: undecided, since the lowest states are too close to rank with confidence. One has opposed spins and no net moment, and the results here are for another, which is ferromagnetic, with a net moment of 2.72 μB per formula unit (μ₀M = 1.022 T). The moments within atomic spheres, whose radii are about 0.4 of each atom's shortest bond and so grow with it, are Mn 2.71, As −0.10 μB.", "No state is clearly lower than this one, of those found from ten collinear starts. On the structure relaxed from parallel spins, rougher runs with fewer k-points give the states these energies in meV per Mn, by the share of Mn–Mn pairs that are opposed: parallel, 0; half at 2.73 Å, none at 3.62 Å and none at 6.27 Å, +3.0; none at 2.73 Å, 1/3 at 3.62 Å and 2/3 at 6.27 Å, +15.0; none at 2.73 Å, 2/3 at 3.62 Å and 2/3 at 6.27 Å, +48; all at 2.73 Å, none at 3.62 Å and none at 6.27 Å, +51. With each relaxed and with the full k-points, the best other state lies 0.7 meV per Mn lower. That is within these runs' error, and here parallel spins are shown. The best other state turns over less often than the simplest orders do, as with two layers up and two down, or unevenly, as with one spin in four. The lowest of those simplest orders lies at +18.7 meV per Mn with the full k-points. The list leaves out further states, from +49 up.", "Band gap (rev-vdW-DF2): none, so it is a metal. The density of states at the Fermi level, averaged over about 0.1 eV, is 0.68 per eV per atom. Its spin polarisation is 23%, in favour of the minority spin."]}, "run_times": {"this_calculation": ["The learned potential PET-OMat, first guess at the structure, which DFT may not use (4 atoms): 8 s on 4 vCPUs (Intel Xeon).", "VASP, rev-vdW-DF2 single point, 11 runs: from 22 s (4 atoms, 100 k-points, spin-polarised, light settings) to 3.8 min (8 atoms, 1,125 k-points, spin-polarised) on 16 vCPUs, summing to 15 min.", "VASP, rev-vdW-DF2 single point, 3 runs (16 atoms, 216 k-points, spin-polarised, light settings): 3.4 to 5.3 min each on 32 vCPUs, summing to 12 min.", "The learned potential PET-OMat, finite-difference Hessian to precondition DFT's relaxation, 7 runs: from 8 s (8 atoms) to 11 s (4 atoms) on 4 vCPUs, summing to 65 s.", "VASP, rev-vdW-DF2 relaxation, 7 runs (spin-polarised): from 2.5 min (4 atoms, 384 k-points, 5 steps) to 18 min (8 atoms, 1,125 k-points, 4 steps) on 16 vCPUs, summing to 51 min.", "VASP, rev-vdW-DF2 single point with band energies (4 atoms, 2,250 k-points, bands at 174 k-points, spin-polarised): 3.9 min on 16 vCPUs (Intel Xeon).", "Together these used 25 vCPU-hours."]}}